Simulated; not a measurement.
{"formula": "Pd6AgGe", "space_group": "P4/mmm", "property": "Bader charges", "method": {"name": "r²SCAN, with Bader's analysis of the density", "program": "our DFT code", "known_error": "In our tests on over 100 crystals, our DFT code's and VASP's mean charges of an element differed by 0.01 e in the median, and by about 0.3 e at most, in perchlorates, where our DFT code's match a calculation with all the electrons."}, "notes": ["A Bader charge is not an oxidation state: in a salt it's usually smaller, and in an alloy it also counts how the atoms share the space.", "Our own script averages the atoms' charges, and gives any maximum of the density on a bond between two like atoms of a non-metal or metalloid to those atoms.", "Electrons between the atoms, as in an electride, count as an atom's unless the density has a maximum there."], "values": {"mean_charges_e": {"Pd": -0.11, "Ag": 0.15, "Ge": 0.52}, "mean_basin_volumes_Å3": {"Pd": 15.4, "Ag": 15.3, "Ge": 13.2}}, "structure": {"cell": {"a": 4.089, "c": 7.24}, "sites": [["Pd", "1a", 0, 0, 0], ["Pd", "1b", 0, 0, 0.5], ["Pd", "4i", 0, 0.5, 0.2638], ["Ag", "1c", 0.5, 0.5, 0], ["Ge", "1d", 0.5, 0.5, 0.5]], "relaxed_in": "r²SCAN", "starting_structure": "a calculated one from the Alexandria database"}, "ground_state": {"method": "r²SCAN", "program": "our DFT code", "energy_above_hull_meV_per_atom": 73, "magnetic_order": "none"}, "run_times": {"this_property": ["Our DFT code, r²SCAN single point with Bader charges (8 atoms, 720 k-points): 20 s on 4 vCPUs (AMD EPYC)."]}}